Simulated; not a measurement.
{"material": "amorphous Ti₈₈Hf₁₂ oxide", "family": "optical oxide films and glasses", "design": {"base": "Ti", "second": "Hf", "second_percent": 12, "third": null, "third_percent": 0, "fourth": null, "fourth_percent": 0}, "nominal_atomic_percent": {"Hf": 4.0, "O": 66.67, "Ti": 29.33}, "method": "One cell of this glass, which learned potentials quenched from the melt and DFT then relaxed. One cell's values scatter about the glass's. Springs kept the hot anions from pairing. So fast a quench leaves more disorder than a real glass has, and the composition may really crystallise or unmix. VASP then calculated the cells in r²SCAN+rVV10 at one k-point, without spin. A cell counts as relaxed if no force is over 0.15 eV/Å. A learned potential proposes how the ions follow a strain or a field, and directions in which it slides are pinned. That can leave one cell's modulus a fifth too high. The moduli are Voigt's averages, an upper bound. Neighbours are counted within 1.32 times the cation's usual distance to its three nearest anions, and their means are over the cations. The mean bond length averages each kind of bond's median. The formation energy is from the elements' crystals and molecules, whose runs had their own cutoff and k-meshes, with no correction. The electrons' responses are plain r²SCAN's. The spectrum is of independent electrons on a finer mesh, with the empty bands raised by HSE06's shift. Tauc's line is fitted where α is 30,000 to 200,000 per cm, and no gap is given where it ends well below the cells' lowest transitions. The index is at 633 nm, from ε∞ in a finite field, with that spectrum's dispersion.", "check_against_measurements": {"summary": "Against measurements on dense films and bulk glasses of oxides and oxynitrides, this method's mean error, and its root-mean-square error in a change, were: density 1% low and 5% (45 cases); Young's modulus 18% low and 21% (29 cases); index 1% high and 3% (34 cases); dielectric constant κ 3% low and 37% (76 cases); Tauc gap 13% low and 23% (31 cases, and 1 with no value). Over amorphous materials of all sorts, they were 1% high and 2% for 50 bond lengths, and 1% high and 13% for 53 coordination numbers. No formation energy or thermal conductivity was compared.", "properties": {"density": {"bar": "met", "least_change_taken_as_resolved": "12%"}, "Young's modulus": {"bar": "missed, with an error in a change of 21% (23% among films), against a bar of 11% and 64% for predicting no change", "least_change_taken_as_resolved": "26%"}, "refractive index": {"bar": "missed, with an error in a change of 4.1% among films, against a bar of 3.5% and 19% for predicting no change", "least_change_taken_as_resolved": "7%"}, "dielectric constant κ": {"bar": "missed, with an error in a change of 37% (45% among films), against a bar of 15% and 90% for predicting no change", "least_change_taken_as_resolved": "57%"}, "Tauc gap": {"bar": "missed, with an error in a change of 23%, against a bar of 9% and 39% for predicting no change", "least_change_taken_as_resolved": "26%"}, "mean bond length": {"bar": "missed, with an error in a change of 2.7% among films, against a bar of 2% and 22% for predicting no change", "least_change_taken_as_resolved": "4%"}, "mean coordination number": {"bar": "missed, with an error in a change of 13% (15% among films), against a bar of 10% and 69% for predicting no change", "least_change_taken_as_resolved": "17%"}}}, "atoms_in_the_cell": {"Hf": 4, "O": 66, "Ti": 29}, "density_g_per_cm3": 4.431, "youngs_modulus_gpa": 103.477, "mean_coordination": 5.606, "mean_bond_length_angstrom": 1.958, "formation_energy_ev_per_atom": -3.337, "bulk_modulus_gpa": 93.078, "shear_modulus_gpa": 39.353, "failures": [], "structure_from_the_learned_potential": {"cubic_cell_side_angstrom": 10.573, "positions_angstrom": {"Hf": [[3.404, 0.297, 0.661], [5.598, 0.031, 3.936], [0.871, 7.676, 8.98], [0.738, 0.29, 8.151]], "O": [[5.372, 7.425, 8.915], [3.93, 0.303, 2.691], [8.422, 3.916, 9.43], [3.768, 4.776, 6.347], [4.978, 2.318, 7.686], [0.985, 8.428, 3.164], [7.4, 5.534, 7.352], [10.497, 6.362, 4.164], [6.953, 10.304, 5.554], [2.121, 5.915, 8.571], [0.122, 0.868, 6.294], [7.866, 6.907, 4.809], [5.042, 4.983, 8.518], [1.372, 0.688, 3.586], [6.652, 0.745, 2.432], [0.172, 2.563, 4.504], [5.481, 7.076, 5.616], [6.197, 3.713, 0.04], [7.552, 8.708, 9.724], [2.632, 2.286, 5.993], [4.982, 5.883, 3.197], [4.11, 9.333, 4.793], [5.215, 1.564, 5.227], [3.559, 7.332, 7.097], [0.341, 4.163, 2.743], [8.86, 7.67, 2.301], [2.78, 7.697, 10.171], [4.75, 9.686, 10.375], [1.111, 2.464, 8.126], [10.238, 1.938, 1.978], [6.306, 8.685, 3.587], [9.729, 3.681, 7.01], [3.587, 8.172, 2.645], [2.017, 9.292, 7.975], [9.47, 10.134, 3.092], [4.815, 1.726, 10.561], [2.049, 0.781, 9.717], [2.34, 6.697, 4.832], [7.632, 8.187, 7.255], [7.924, 2.809, 1.708], [0.48, 7.68, 0.54], [7.617, 0.891, 0.221], [4.778, 9.92, 7.447], [5.067, 3.239, 2.323], [1.28, 4.594, 5.73], [7.371, 6.175, 10.369], [2.344, 2.186, 1.239], [9.55, 10.122, 0.704], [9.64, 6.709, 8.893], [8.629, 1.644, 3.909], [3.202, 3.684, 9.625], [4.251, 5.633, 0.525], [9.567, 1.234, 8.909], [9.633, 9.033, 5.365], [0.299, 3.576, 10.243], [6.042, 4.178, 5.748], [7.541, 2.3, 6.744], [8.557, 5.028, 2.099], [6.983, 0.171, 8.402], [10.183, 9.366, 8.846], [2.286, 5.953, 2.184], [8.577, 4.356, 4.557], [2.722, 3.813, 3.464], [2.013, 9.651, 1.425], [1.829, 9.344, 5.346], [0.742, 7.219, 6.837]], "Ti": [[4.278, 2.949, 6.039], [9.815, 3.05, 8.784], [8.645, 0.853, 1.889], [0.842, 2.857, 6.213], [2.249, 7.687, 1.354], [1.553, 5.308, 3.806], [5.768, 9.218, 9.014], [6.369, 0.964, 6.893], [4.923, 7.615, 3.942], [1.798, 2.662, 10.012], [2.254, 5.938, 6.675], [7.789, 4.594, 0.394], [0.594, 7.964, 5.149], [8.496, 10.329, 9.675], [3.952, 6.294, 9.466], [7.937, 4.053, 6.266], [7.93, 6.958, 8.761], [6.1, 2.196, 1.305], [10.156, 8.771, 1.858], [8.819, 6.259, 3.475], [5.526, 5.65, 6.716], [3.37, 9.034, 6.676], [2.529, 9.681, 3.483], [1.347, 2.473, 2.763], [7.817, 8.57, 5.57], [4.914, 3.259, 9.315], [4.024, 4.804, 2.223], [9.197, 3.355, 3.07], [10.138, 0.679, 4.479]]}}, "structure_relaxed_by_dft": {"cubic_cell_side_angstrom": 10.578, "positions_angstrom": {"Hf": [[3.391, 0.293, 0.664], [5.591, 0.019, 3.934], [0.867, 7.678, 8.979], [0.747, 0.283, 8.165]], "O": [[5.402, 7.428, 8.885], [3.926, 0.284, 2.692], [8.429, 3.927, 9.44], [3.776, 4.786, 6.305], [4.983, 2.305, 7.692], [0.981, 8.434, 3.176], [7.408, 5.556, 7.356], [10.499, 6.382, 4.18], [6.942, 10.29, 5.547], [2.139, 5.909, 8.555], [0.149, 0.884, 6.303], [7.875, 7.0, 4.773], [5.015, 4.972, 8.51], [1.364, 0.68, 3.585], [6.655, 0.763, 2.444], [0.176, 2.556, 4.504], [5.515, 7.067, 5.593], [6.206, 3.695, 0.018], [7.562, 8.712, 9.732], [2.637, 2.311, 6.007], [4.967, 5.867, 3.186], [4.127, 9.317, 4.799], [5.212, 1.549, 5.241], [3.585, 7.313, 7.099], [0.32, 4.17, 2.772], [8.927, 7.664, 2.276], [2.783, 7.702, 10.152], [4.749, 9.674, 10.394], [1.112, 2.458, 8.142], [10.227, 1.945, 2.003], [6.257, 8.693, 3.483], [9.737, 3.676, 7.022], [3.551, 8.169, 2.665], [2.013, 9.28, 7.964], [9.452, 10.146, 3.093], [4.81, 1.713, 10.565], [2.046, 0.763, 9.727], [2.33, 6.706, 4.839], [7.698, 8.193, 7.268], [7.917, 2.813, 1.726], [0.496, 7.701, 0.526], [7.614, 0.899, 0.225], [4.787, 9.886, 7.455], [5.041, 3.234, 2.293], [1.275, 4.594, 5.721], [7.341, 6.177, 10.37], [2.327, 2.156, 1.247], [9.557, 10.147, 0.7], [9.65, 6.698, 8.917], [8.623, 1.655, 3.934], [3.197, 3.675, 9.66], [4.254, 5.638, 0.508], [9.565, 1.231, 8.902], [9.683, 9.113, 5.386], [0.295, 3.569, 10.264], [6.058, 4.172, 5.786], [7.556, 2.292, 6.757], [8.525, 5.038, 2.119], [6.981, 0.162, 8.409], [10.196, 9.366, 8.861], [2.272, 5.958, 2.18], [8.589, 4.387, 4.587], [2.706, 3.813, 3.436], [2.003, 9.638, 1.427], [1.838, 9.35, 5.342], [0.732, 7.208, 6.835]], "Ti": [[4.293, 2.956, 6.042], [9.818, 3.052, 8.8], [8.635, 0.868, 1.893], [0.837, 2.848, 6.23], [2.251, 7.677, 1.327], [1.536, 5.317, 3.801], [5.774, 9.223, 9.033], [6.377, 0.975, 6.896], [4.931, 7.607, 3.927], [1.791, 2.652, 10.032], [2.248, 5.925, 6.666], [7.779, 4.609, 0.4], [0.599, 7.972, 5.156], [8.508, 10.343, 9.678], [3.966, 6.311, 9.45], [7.943, 4.072, 6.283], [7.938, 6.972, 8.776], [6.104, 2.191, 1.303], [10.192, 8.809, 1.855], [8.825, 6.28, 3.471], [5.522, 5.67, 6.728], [3.381, 9.017, 6.675], [2.541, 9.664, 3.488], [1.345, 2.469, 2.786], [7.88, 8.622, 5.6], [4.905, 3.242, 9.326], [4.011, 4.801, 2.198], [9.184, 3.353, 3.095], [10.152, 0.67, 4.489]]}}, "run_times": ["melt and quench on the learned potential PET-MAD-S 1.6, 6 runs (99 atoms): 3,578 to 5,046 s each on 4 vCPUs (Intel Xeon).", "r²SCAN+rVV10 relaxation in VASP, 6 runs (99 atoms): 529 to 4,996 s each on 16 vCPUs (AMD EPYC, Intel Xeon).", "r²SCAN response to a field in VASP, 4 runs (99 atoms): 1,376 to 2,299 s each on 16 vCPUs (AMD EPYC).", "r²SCAN+rVV10 force constants in VASP, 4 runs (99 atoms): 651 to 1,149 s each on 16 vCPUs (AMD EPYC, Intel Xeon).", "r²SCAN+rVV10 elastic constants in VASP, 6 runs (99 atoms): 952 to 1,590 s each on 16 vCPUs (AMD EPYC, Intel Xeon).", "HSE06 levels in VASP, 4 runs (99 atoms): 233 to 337 s each on 16 vCPUs (AMD EPYC, Intel Xeon).", "r²SCAN optical spectrum in VASP, 4 runs (99 atoms): 618 to 949 s each on 16 vCPUs (AMD EPYC, Intel Xeon)."]}